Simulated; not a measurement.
{"formula": "KAuH3", "space_group": "I4/mmm", "property": "effective masses", "method": {"name": "r²SCAN without spin–orbit coupling or phonons, as the bare bands' conductivity masses, averaged over each edge's carriers at 300 K", "program": "The DFT code and BoltzTraP2 26.3.1", "known_error": "In our tests against HSE06 with spin–orbit coupling, r²SCAN's mean masses were 8% off for the electrons of 12 semiconductors and 13% off for the holes of nine, which were mostly too light."}, "notes": ["A carrier's mass is the harmonic mean over directions.", "The distance to the next band is the least at one k-point, among the states within 0.1 eV of the edge.", "Spin–orbit coupling on its heavy atoms can change the masses markedly.", "Coordinates of k are in the reciprocal axes of the conventional cell.", "The remaining notes are on the crystal's structure and ground state.", "The gap in r²SCAN is typically 20 to 30% too narrow, by our tests."], "structure": {"cell": {"a": 5.848, "c": 8.449}, "sites": [["K", "4d", 0, 0.5, 0.25], ["Au", "2a", 0, 0, 0], ["Au", "2b", 0, 0, 0.5], ["H", "4e", 0, 0, 0.1961], ["H", "8h", 0.3, 0.3, 0]], "relaxed_in": "r²SCAN", "starting_structure": "a calculated one, made by putting other elements into a structure from the Materials Project or the Crystallography Open Database and relaxing it with the learned potential PET-OMat"}, "values": {"electron_mass_mₑ": 0.33, "electron_masses_by_direction_mₑ": {"in the ab plane": 0.22, "along c": 38}, "electron_density_of_states_mass_mₑ": 2.5, "effective_density_of_conduction_states_at_300_K_per_cm3": 1e+20, "conduction_bottom_at": "near k = (0.49, 0, 0.08)", "distance_to_the_next_conduction_band_eV": 0.98, "hole_mass_mₑ": 0.3, "hole_masses_by_direction_mₑ": {"in the ab plane": 0.21, "along c": 2.2}, "hole_density_of_states_mass_mₑ": 1.2, "effective_density_of_valence_states_at_300_K_per_cm3": 3.3e+19, "valence_top_at": "near k = (0.43, 0, 0.02)", "distance_to_the_next_valence_band_eV": 1.21}, "ground_state": {"method": "r²SCAN", "program": "dft", "energy_above_hull_meV_per_atom": 6, "magnetic_order": "none"}, "run_times": {"this_property": ["r²SCAN single point with band energies, 2 runs (10 atoms, 75 k-points): 4 s (bands at 2 k-points) and 7 s (bands at 40 k-points) on 4 vCPUs (Intel Xeon).", "r²SCAN single point with band energies, 5 runs (10 atoms, 75 k-points): from 5 s (bands at 258 k-points) to 10 s (bands at 179 k-points) on 16 vCPUs (Intel Xeon), summing to 37 s.", "BoltzTraP2, band interpolation and Boltzmann transport (10 atoms, 2 bands, 716 irreducible k-points): 24 s on 4 vCPUs (AMD EPYC).", "Together these used 12 vCPU-minutes."]}}